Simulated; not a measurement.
{"series": "A molecule breaks one of a surface atom's bonds (the etchant: HF; the proton's relay: none; the surface: Si(111), with one H on each top Si atom; the site: 1; the bond: to *Si (a back bond); the atom's bonds to the solid: 3)", "what_changes": "the atom's end groups", "about": "These values are gathered from the members' own records, and the series may have further members that aren't given here. A pair of members is compared in the methods that have both. The methods disagree on it if two put it in opposite orders, each by more than any stated margin, and it's otherwise too close to tell if one is within that margin. Signs are counted likewise. A percentage is null where the mean size is within the margin. Agreement between methods doesn't show that they're right.", "quantities": [{"quantity": "the barrier from the lowest earlier minimum on the surface to the saddle, in eV", "methods_and_checks": [{"for": ["(CH₃)", "(NH₂)", "(OCH₃)", "(OH)"], "about": "Plane-wave PAW DFT on slabs in VASP 6.6.1, with no zero-point terms. A learned potential proposed the structures, r²SCAN+rVV10 converged them, and any other method is a single point on those. Where 17 saddles from the same search were set against experiments, mostly for small molecules on silicon and metals, r²SCAN+rVV10's energy from the gas was off by 0.38 eV on average (70% of their mean size), and too low in 16. Against seven measured activation energies of eliminations from silanes, halodisilanes and germanes in the gas, r²SCAN+rVV10 with zero-point terms was off by 0.18 eV on average (8%), and missed our mark on the changes between like reactions (0.28 eV off, or about 100% of their mean size). On those molecules ωB97M-V (7%) and CCSD(T) (5%) met our marks. The highest step of one atom's removal didn't predict the measured activation energies of eight whole etches of Si and SiO₂, and missed our mark. Three of those, all by halogens or their atoms, had a stage for which no path to a stable product was found, and the other five were off by 0.8 eV on average (about 80%). These checks, and any counts of repeated searches, are from calculations in our DFT code, another code. The quickest 26 of 28 steps that were searched afresh in both codes had the same sort of outcome, though in one a search found only a part of the path. Their r²SCAN+rVV10 barriers and other energies differed by a mean 0.018 eV (under 2%), and by at most 0.05 eV but for two reaction energies (0.13 and 0.28 eV), whose searches probably found different products. The other 2 weren't compared. RPBE has no dispersion term, so can put a state that dispersion binds, as it does a large adsorbed molecule, far too high. The methods' agreement is therefore also counted without it. A value “on a cluster” is a hybrid's on the slab, corrected to the named method on a cluster that is cut from it, and so isn't independent of that hybrid's."}, {"for": ["Br", "Cl"], "about": "Plane-wave PAW DFT on slabs in VASP 6.6.1, with no zero-point terms. A learned potential proposed the structures, r²SCAN+rVV10 converged them, and any other method is a single point on those. Where 17 saddles from the same search were set against experiments, mostly for small molecules on silicon and metals, r²SCAN+rVV10's energy from the gas was off by 0.38 eV on average (70% of their mean size), and too low in 16. Against seven measured activation energies of eliminations from silanes, halodisilanes and germanes in the gas, r²SCAN+rVV10 with zero-point terms was off by 0.18 eV on average (8%), and missed our mark on the changes between like reactions (0.28 eV off, or about 100% of their mean size). On those molecules ωB97M-V (7%) and CCSD(T) (5%) met our marks. The highest step of one atom's removal didn't predict the measured activation energies of eight whole etches of Si and SiO₂, and missed our mark. Three of those, all by halogens or their atoms, had a stage for which no path to a stable product was found, and the other five were off by 0.8 eV on average (about 80%). These checks, and any counts of repeated searches, are from calculations in our DFT code, another code. The quickest 26 of 28 steps that were searched afresh in both codes had the same sort of outcome, though in one a search found only a part of the path. Their r²SCAN+rVV10 barriers and other energies differed by a mean 0.018 eV (under 2%), and by at most 0.05 eV but for two reaction energies (0.13 and 0.28 eV), whose searches probably found different products. The other 2 weren't compared. RPBE has no dispersion term, so can put a state that dispersion binds, as it does a large adsorbed molecule, far too high. The methods' agreement is therefore also counted without it."}], "members": [{"member": "(CH₃)", "note": "Its own record lists a doubt.", "r²SCAN+rVV10": 1.97, "CCSD(T) on a cluster": 2.36, "HSE06-D3(BJ)": 2.23, "rev-vdW-DF2": 1.88, "RPBE": 2.19, "ωB97M-V on a cluster": 2.19}, {"member": "(NH₂)", "r²SCAN+rVV10": 1.94, "CCSD(T) on a cluster": 2.28, "HSE06-D3(BJ)": 2.18, "rev-vdW-DF2": 1.89, "RPBE": 2.13, "ωB97M-V on a cluster": 2.14}, {"member": "(OCH₃)", "r²SCAN+rVV10": 1.9, "CCSD(T) on a cluster": 2.29, "HSE06-D3(BJ)": 2.15, "rev-vdW-DF2": 1.85, "RPBE": 2.01, "ωB97M-V on a cluster": 2.14}, {"member": "(OH)", "r²SCAN+rVV10": 1.84, "CCSD(T) on a cluster": 2.22, "HSE06-D3(BJ)": 2.09, "rev-vdW-DF2": 1.77, "RPBE": 2.01, "ωB97M-V on a cluster": 2.07}, {"member": "Br", "note": "Its own record lists a doubt.", "r²SCAN+rVV10": 2.05, "HSE06-D3(BJ)": 2.29, "rev-vdW-DF2": 1.94, "RPBE": 2.24}, {"member": "Cl", "note": "Its own record lists a doubt.", "r²SCAN+rVV10": 1.98, "HSE06-D3(BJ)": 2.24, "rev-vdW-DF2": 1.89, "RPBE": 2.19}], "agreement": {"margin": 0.03, "all methods but CCSD(T) on a cluster and RPBE and ωB97M-V on a cluster": {"on_each_member's_sign": {"agree": 6, "disagree": 0}, "on_each_pair's_order": {"agree": 10, "disagree": 0, "too_close_to_tell": 5}}, "all methods": {"on_each_member's_sign": {"agree": 6, "disagree": 0}, "on_each_pair's_order": {"agree": 9, "disagree": 0, "too_close_to_tell": 6}}, "HSE06-D3(BJ) against r²SCAN+rVV10": {"on_each_member's_sign": {"agree": 6, "disagree": 0}, "on_each_pair's_order": {"agree": 12, "disagree": 0, "too_close_to_tell": 3}, "mean_difference": 0.25, "mean_absolute_difference_as_percent_of_the_mean_size": 12.8, "mean_absolute_difference_in_changes_between_members_as_percent_of_their_mean_size": 12.1}, "rev-vdW-DF2 against r²SCAN+rVV10": {"on_each_member's_sign": {"agree": 6, "disagree": 0}, "on_each_pair's_order": {"agree": 11, "disagree": 0, "too_close_to_tell": 4}, "mean_difference": -0.0767, "mean_absolute_difference_as_percent_of_the_mean_size": 3.9, "mean_absolute_difference_in_changes_between_members_as_percent_of_their_mean_size": 33.3}, "RPBE against r²SCAN+rVV10": {"on_each_member's_sign": {"agree": 6, "disagree": 0}, "on_each_pair's_order": {"agree": 12, "disagree": 0, "too_close_to_tell": 3}, "mean_difference": 0.182, "mean_absolute_difference_as_percent_of_the_mean_size": 9.3, "mean_absolute_difference_in_changes_between_members_as_percent_of_their_mean_size": 50.8}, "CCSD(T) on a cluster against r²SCAN+rVV10": {"on_each_member's_sign": {"agree": 4, "disagree": 0}, "on_each_pair's_order": {"agree": 4, "disagree": 0, "too_close_to_tell": 2}, "mean_difference": 0.375, "mean_absolute_difference_as_percent_of_the_mean_size": 19.6, "mean_absolute_difference_in_changes_between_members_as_percent_of_their_mean_size": 37.2}, "ωB97M-V on a cluster against r²SCAN+rVV10": {"on_each_member's_sign": {"agree": 4, "disagree": 0}, "on_each_pair's_order": {"agree": 4, "disagree": 0, "too_close_to_tell": 2}, "mean_difference": 0.223, "mean_absolute_difference_as_percent_of_the_mean_size": 11.6, "mean_absolute_difference_in_changes_between_members_as_percent_of_their_mean_size": 30.2}}}, {"quantity": "the largest rise on the whole way from the reactants to the products, any desorption included, in eV", "methods_and_checks": [{"for": ["(CH₃)", "(NH₂)", "(OCH₃)", "(OH)"], "about": "Plane-wave PAW DFT on slabs in VASP 6.6.1, with no zero-point terms. A learned potential proposed the structures, r²SCAN+rVV10 converged them, and any other method is a single point on those. Where 17 saddles from the same search were set against experiments, mostly for small molecules on silicon and metals, r²SCAN+rVV10's energy from the gas was off by 0.38 eV on average (70% of their mean size), and too low in 16. Against seven measured activation energies of eliminations from silanes, halodisilanes and germanes in the gas, r²SCAN+rVV10 with zero-point terms was off by 0.18 eV on average (8%), and missed our mark on the changes between like reactions (0.28 eV off, or about 100% of their mean size). On those molecules ωB97M-V (7%) and CCSD(T) (5%) met our marks. The highest step of one atom's removal didn't predict the measured activation energies of eight whole etches of Si and SiO₂, and missed our mark. Three of those, all by halogens or their atoms, had a stage for which no path to a stable product was found, and the other five were off by 0.8 eV on average (about 80%). These checks, and any counts of repeated searches, are from calculations in our DFT code, another code. The quickest 26 of 28 steps that were searched afresh in both codes had the same sort of outcome, though in one a search found only a part of the path. Their r²SCAN+rVV10 barriers and other energies differed by a mean 0.018 eV (under 2%), and by at most 0.05 eV but for two reaction energies (0.13 and 0.28 eV), whose searches probably found different products. The other 2 weren't compared. RPBE has no dispersion term, so can put a state that dispersion binds, as it does a large adsorbed molecule, far too high. The methods' agreement is therefore also counted without it. A value “on a cluster” is a hybrid's on the slab, corrected to the named method on a cluster that is cut from it, and so isn't independent of that hybrid's."}, {"for": ["Br", "Cl"], "about": "Plane-wave PAW DFT on slabs in VASP 6.6.1, with no zero-point terms. A learned potential proposed the structures, r²SCAN+rVV10 converged them, and any other method is a single point on those. Where 17 saddles from the same search were set against experiments, mostly for small molecules on silicon and metals, r²SCAN+rVV10's energy from the gas was off by 0.38 eV on average (70% of their mean size), and too low in 16. Against seven measured activation energies of eliminations from silanes, halodisilanes and germanes in the gas, r²SCAN+rVV10 with zero-point terms was off by 0.18 eV on average (8%), and missed our mark on the changes between like reactions (0.28 eV off, or about 100% of their mean size). On those molecules ωB97M-V (7%) and CCSD(T) (5%) met our marks. The highest step of one atom's removal didn't predict the measured activation energies of eight whole etches of Si and SiO₂, and missed our mark. Three of those, all by halogens or their atoms, had a stage for which no path to a stable product was found, and the other five were off by 0.8 eV on average (about 80%). These checks, and any counts of repeated searches, are from calculations in our DFT code, another code. The quickest 26 of 28 steps that were searched afresh in both codes had the same sort of outcome, though in one a search found only a part of the path. Their r²SCAN+rVV10 barriers and other energies differed by a mean 0.018 eV (under 2%), and by at most 0.05 eV but for two reaction energies (0.13 and 0.28 eV), whose searches probably found different products. The other 2 weren't compared. RPBE has no dispersion term, so can put a state that dispersion binds, as it does a large adsorbed molecule, far too high. The methods' agreement is therefore also counted without it."}], "members": [{"member": "(CH₃)", "note": "Its own record lists a doubt.", "r²SCAN+rVV10": 1.97, "CCSD(T) on a cluster": 2.36, "HSE06-D3(BJ)": 2.23, "rev-vdW-DF2": 1.88, "RPBE": 2.19, "ωB97M-V on a cluster": 2.19}, {"member": "(NH₂)", "r²SCAN+rVV10": 1.94, "CCSD(T) on a cluster": 2.28, "HSE06-D3(BJ)": 2.18, "rev-vdW-DF2": 1.89, "RPBE": 2.13, "ωB97M-V on a cluster": 2.14}, {"member": "(OCH₃)", "r²SCAN+rVV10": 1.9, "CCSD(T) on a cluster": 2.29, "HSE06-D3(BJ)": 2.15, "rev-vdW-DF2": 1.85, "RPBE": 2.01, "ωB97M-V on a cluster": 2.14}, {"member": "(OH)", "r²SCAN+rVV10": 1.84, "CCSD(T) on a cluster": 2.22, "HSE06-D3(BJ)": 2.09, "rev-vdW-DF2": 1.77, "RPBE": 2.01, "ωB97M-V on a cluster": 2.07}, {"member": "Br", "note": "Its own record lists a doubt.", "r²SCAN+rVV10": 2.05, "HSE06-D3(BJ)": 2.29, "rev-vdW-DF2": 1.94, "RPBE": 2.24}, {"member": "Cl", "note": "Its own record lists a doubt.", "r²SCAN+rVV10": 1.98, "HSE06-D3(BJ)": 2.24, "rev-vdW-DF2": 1.89, "RPBE": 2.19}], "agreement": {"margin": 0.03, "all methods but CCSD(T) on a cluster and RPBE and ωB97M-V on a cluster": {"on_each_member's_sign": {"agree": 6, "disagree": 0}, "on_each_pair's_order": {"agree": 10, "disagree": 0, "too_close_to_tell": 5}}, "all methods": {"on_each_member's_sign": {"agree": 6, "disagree": 0}, "on_each_pair's_order": {"agree": 9, "disagree": 0, "too_close_to_tell": 6}}, "HSE06-D3(BJ) against r²SCAN+rVV10": {"on_each_member's_sign": {"agree": 6, "disagree": 0}, "on_each_pair's_order": {"agree": 12, "disagree": 0, "too_close_to_tell": 3}, "mean_difference": 0.25, "mean_absolute_difference_as_percent_of_the_mean_size": 12.8, "mean_absolute_difference_in_changes_between_members_as_percent_of_their_mean_size": 12.1}, "rev-vdW-DF2 against r²SCAN+rVV10": {"on_each_member's_sign": {"agree": 6, "disagree": 0}, "on_each_pair's_order": {"agree": 11, "disagree": 0, "too_close_to_tell": 4}, "mean_difference": -0.0767, "mean_absolute_difference_as_percent_of_the_mean_size": 3.9, "mean_absolute_difference_in_changes_between_members_as_percent_of_their_mean_size": 33.3}, "RPBE against r²SCAN+rVV10": {"on_each_member's_sign": {"agree": 6, "disagree": 0}, "on_each_pair's_order": {"agree": 12, "disagree": 0, "too_close_to_tell": 3}, "mean_difference": 0.182, "mean_absolute_difference_as_percent_of_the_mean_size": 9.3, "mean_absolute_difference_in_changes_between_members_as_percent_of_their_mean_size": 50.8}, "CCSD(T) on a cluster against r²SCAN+rVV10": {"on_each_member's_sign": {"agree": 4, "disagree": 0}, "on_each_pair's_order": {"agree": 4, "disagree": 0, "too_close_to_tell": 2}, "mean_difference": 0.375, "mean_absolute_difference_as_percent_of_the_mean_size": 19.6, "mean_absolute_difference_in_changes_between_members_as_percent_of_their_mean_size": 37.2}, "ωB97M-V on a cluster against r²SCAN+rVV10": {"on_each_member's_sign": {"agree": 4, "disagree": 0}, "on_each_pair's_order": {"agree": 4, "disagree": 0, "too_close_to_tell": 2}, "mean_difference": 0.223, "mean_absolute_difference_as_percent_of_the_mean_size": 11.6, "mean_absolute_difference_in_changes_between_members_as_percent_of_their_mean_size": 30.2}}}, {"quantity": "the saddle's energy from the gas, in eV", "methods_and_checks": [{"for": ["(CH₃)", "(NH₂)", "(OCH₃)", "(OH)"], "about": "Plane-wave PAW DFT on slabs in VASP 6.6.1, with no zero-point terms. A learned potential proposed the structures, r²SCAN+rVV10 converged them, and any other method is a single point on those. Where 17 saddles from the same search were set against experiments, mostly for small molecules on silicon and metals, r²SCAN+rVV10's energy from the gas was off by 0.38 eV on average (70% of their mean size), and too low in 16. Against seven measured activation energies of eliminations from silanes, halodisilanes and germanes in the gas, r²SCAN+rVV10 with zero-point terms was off by 0.18 eV on average (8%), and missed our mark on the changes between like reactions (0.28 eV off, or about 100% of their mean size). On those molecules ωB97M-V (7%) and CCSD(T) (5%) met our marks. The highest step of one atom's removal didn't predict the measured activation energies of eight whole etches of Si and SiO₂, and missed our mark. Three of those, all by halogens or their atoms, had a stage for which no path to a stable product was found, and the other five were off by 0.8 eV on average (about 80%). These checks, and any counts of repeated searches, are from calculations in our DFT code, another code. The quickest 26 of 28 steps that were searched afresh in both codes had the same sort of outcome, though in one a search found only a part of the path. Their r²SCAN+rVV10 barriers and other energies differed by a mean 0.018 eV (under 2%), and by at most 0.05 eV but for two reaction energies (0.13 and 0.28 eV), whose searches probably found different products. The other 2 weren't compared. RPBE has no dispersion term, so can put a state that dispersion binds, as it does a large adsorbed molecule, far too high. The methods' agreement is therefore also counted without it. A value “on a cluster” is a hybrid's on the slab, corrected to the named method on a cluster that is cut from it, and so isn't independent of that hybrid's."}, {"for": ["Br", "Cl"], "about": "Plane-wave PAW DFT on slabs in VASP 6.6.1, with no zero-point terms. A learned potential proposed the structures, r²SCAN+rVV10 converged them, and any other method is a single point on those. Where 17 saddles from the same search were set against experiments, mostly for small molecules on silicon and metals, r²SCAN+rVV10's energy from the gas was off by 0.38 eV on average (70% of their mean size), and too low in 16. Against seven measured activation energies of eliminations from silanes, halodisilanes and germanes in the gas, r²SCAN+rVV10 with zero-point terms was off by 0.18 eV on average (8%), and missed our mark on the changes between like reactions (0.28 eV off, or about 100% of their mean size). On those molecules ωB97M-V (7%) and CCSD(T) (5%) met our marks. The highest step of one atom's removal didn't predict the measured activation energies of eight whole etches of Si and SiO₂, and missed our mark. Three of those, all by halogens or their atoms, had a stage for which no path to a stable product was found, and the other five were off by 0.8 eV on average (about 80%). These checks, and any counts of repeated searches, are from calculations in our DFT code, another code. The quickest 26 of 28 steps that were searched afresh in both codes had the same sort of outcome, though in one a search found only a part of the path. Their r²SCAN+rVV10 barriers and other energies differed by a mean 0.018 eV (under 2%), and by at most 0.05 eV but for two reaction energies (0.13 and 0.28 eV), whose searches probably found different products. The other 2 weren't compared. RPBE has no dispersion term, so can put a state that dispersion binds, as it does a large adsorbed molecule, far too high. The methods' agreement is therefore also counted without it."}], "members": [{"member": "(CH₃)", "note": "Its own record lists a doubt.", "r²SCAN+rVV10": 1.8, "CCSD(T) on a cluster": 2.24, "HSE06-D3(BJ)": 2.07, "rev-vdW-DF2": 1.72, "RPBE": 2.17, "ωB97M-V on a cluster": 2.06}, {"member": "(NH₂)", "r²SCAN+rVV10": 1.4, "CCSD(T) on a cluster": 1.84, "HSE06-D3(BJ)": 1.66, "rev-vdW-DF2": 1.37, "RPBE": 1.82, "ωB97M-V on a cluster": 1.68}, {"member": "(OCH₃)", "r²SCAN+rVV10": 1.44, "CCSD(T) on a cluster": 1.92, "HSE06-D3(BJ)": 1.72, "rev-vdW-DF2": 1.41, "RPBE": 1.83, "ωB97M-V on a cluster": 1.75}, {"member": "(OH)", "r²SCAN+rVV10": 1.4, "CCSD(T) on a cluster": 1.83, "HSE06-D3(BJ)": 1.67, "rev-vdW-DF2": 1.35, "RPBE": 1.79, "ωB97M-V on a cluster": 1.67}, {"member": "Br", "note": "Its own record lists a doubt.", "r²SCAN+rVV10": 1.82, "HSE06-D3(BJ)": 2.08, "rev-vdW-DF2": 1.72, "RPBE": 2.18}, {"member": "Cl", "note": "Its own record lists a doubt.", "r²SCAN+rVV10": 1.75, "HSE06-D3(BJ)": 2.02, "rev-vdW-DF2": 1.67, "RPBE": 2.13}], "agreement": {"margin": 0.03, "all methods but CCSD(T) on a cluster and RPBE and ωB97M-V on a cluster": {"on_each_member's_sign": {"agree": 6, "disagree": 0}, "on_each_pair's_order": {"agree": 13, "disagree": 0, "too_close_to_tell": 2}}, "all methods": {"on_each_member's_sign": {"agree": 6, "disagree": 0}, "on_each_pair's_order": {"agree": 12, "disagree": 0, "too_close_to_tell": 3}}, "HSE06-D3(BJ) against r²SCAN+rVV10": {"on_each_member's_sign": {"agree": 6, "disagree": 0}, "on_each_pair's_order": {"agree": 13, "disagree": 0, "too_close_to_tell": 2}, "mean_difference": 0.268, "mean_absolute_difference_as_percent_of_the_mean_size": 16.8, "mean_absolute_difference_in_changes_between_members_as_percent_of_their_mean_size": 3.6}, "rev-vdW-DF2 against r²SCAN+rVV10": {"on_each_member's_sign": {"agree": 6, "disagree": 0}, "on_each_pair's_order": {"agree": 13, "disagree": 0, "too_close_to_tell": 2}, "mean_difference": -0.0617, "mean_absolute_difference_as_percent_of_the_mean_size": 3.9, "mean_absolute_difference_in_changes_between_members_as_percent_of_their_mean_size": 14.7}, "RPBE against r²SCAN+rVV10": {"on_each_member's_sign": {"agree": 6, "disagree": 0}, "on_each_pair's_order": {"agree": 12, "disagree": 0, "too_close_to_tell": 3}, "mean_difference": 0.385, "mean_absolute_difference_as_percent_of_the_mean_size": 24.0, "mean_absolute_difference_in_changes_between_members_as_percent_of_their_mean_size": 10.2}, "CCSD(T) on a cluster against r²SCAN+rVV10": {"on_each_member's_sign": {"agree": 4, "disagree": 0}, "on_each_pair's_order": {"agree": 5, "disagree": 0, "too_close_to_tell": 1}, "mean_difference": 0.448, "mean_absolute_difference_as_percent_of_the_mean_size": 29.6, "mean_absolute_difference_in_changes_between_members_as_percent_of_their_mean_size": 12.1}, "ωB97M-V on a cluster against r²SCAN+rVV10": {"on_each_member's_sign": {"agree": 4, "disagree": 0}, "on_each_pair's_order": {"agree": 5, "disagree": 0, "too_close_to_tell": 1}, "mean_difference": 0.28, "mean_absolute_difference_as_percent_of_the_mean_size": 18.5, "mean_absolute_difference_in_changes_between_members_as_percent_of_their_mean_size": 12.9}}}, {"quantity": "the adsorption energy, in eV", "methods_and_checks": [{"for": ["(CH₃)", "(NH₂)", "(OCH₃)", "(OH)"], "about": "Plane-wave PAW DFT on slabs in VASP 6.6.1, with no zero-point terms. A learned potential proposed the structures, r²SCAN+rVV10 converged them, and any other method is a single point on those. Where 17 saddles from the same search were set against experiments, mostly for small molecules on silicon and metals, r²SCAN+rVV10's energy from the gas was off by 0.38 eV on average (70% of their mean size), and too low in 16. Against seven measured activation energies of eliminations from silanes, halodisilanes and germanes in the gas, r²SCAN+rVV10 with zero-point terms was off by 0.18 eV on average (8%), and missed our mark on the changes between like reactions (0.28 eV off, or about 100% of their mean size). On those molecules ωB97M-V (7%) and CCSD(T) (5%) met our marks. The highest step of one atom's removal didn't predict the measured activation energies of eight whole etches of Si and SiO₂, and missed our mark. Three of those, all by halogens or their atoms, had a stage for which no path to a stable product was found, and the other five were off by 0.8 eV on average (about 80%). These checks, and any counts of repeated searches, are from calculations in our DFT code, another code. The quickest 26 of 28 steps that were searched afresh in both codes had the same sort of outcome, though in one a search found only a part of the path. Their r²SCAN+rVV10 barriers and other energies differed by a mean 0.018 eV (under 2%), and by at most 0.05 eV but for two reaction energies (0.13 and 0.28 eV), whose searches probably found different products. The other 2 weren't compared. RPBE has no dispersion term, so can put a state that dispersion binds, as it does a large adsorbed molecule, far too high. The methods' agreement is therefore also counted without it. A value “on a cluster” is a hybrid's on the slab, corrected to the named method on a cluster that is cut from it, and so isn't independent of that hybrid's."}, {"for": ["Br", "Cl"], "about": "Plane-wave PAW DFT on slabs in VASP 6.6.1, with no zero-point terms. A learned potential proposed the structures, r²SCAN+rVV10 converged them, and any other method is a single point on those. Where 17 saddles from the same search were set against experiments, mostly for small molecules on silicon and metals, r²SCAN+rVV10's energy from the gas was off by 0.38 eV on average (70% of their mean size), and too low in 16. Against seven measured activation energies of eliminations from silanes, halodisilanes and germanes in the gas, r²SCAN+rVV10 with zero-point terms was off by 0.18 eV on average (8%), and missed our mark on the changes between like reactions (0.28 eV off, or about 100% of their mean size). On those molecules ωB97M-V (7%) and CCSD(T) (5%) met our marks. The highest step of one atom's removal didn't predict the measured activation energies of eight whole etches of Si and SiO₂, and missed our mark. Three of those, all by halogens or their atoms, had a stage for which no path to a stable product was found, and the other five were off by 0.8 eV on average (about 80%). These checks, and any counts of repeated searches, are from calculations in our DFT code, another code. The quickest 26 of 28 steps that were searched afresh in both codes had the same sort of outcome, though in one a search found only a part of the path. Their r²SCAN+rVV10 barriers and other energies differed by a mean 0.018 eV (under 2%), and by at most 0.05 eV but for two reaction energies (0.13 and 0.28 eV), whose searches probably found different products. The other 2 weren't compared. RPBE has no dispersion term, so can put a state that dispersion binds, as it does a large adsorbed molecule, far too high. The methods' agreement is therefore also counted without it."}], "members": [{"member": "(CH₃)", "note": "Its own record lists a doubt.", "r²SCAN+rVV10": -0.17, "CCSD(T) on a cluster": -0.11, "HSE06-D3(BJ)": -0.16, "rev-vdW-DF2": -0.16, "RPBE": -0.02, "ωB97M-V on a cluster": -0.13}, {"member": "(NH₂)", "r²SCAN+rVV10": -0.54, "CCSD(T) on a cluster": -0.44, "HSE06-D3(BJ)": -0.52, "rev-vdW-DF2": -0.52, "RPBE": -0.3, "ωB97M-V on a cluster": -0.47}, {"member": "(OCH₃)", "r²SCAN+rVV10": -0.46, "CCSD(T) on a cluster": -0.37, "HSE06-D3(BJ)": -0.42, "rev-vdW-DF2": -0.44, "RPBE": -0.18, "ωB97M-V on a cluster": -0.4}, {"member": "(OH)", "r²SCAN+rVV10": -0.44, "CCSD(T) on a cluster": -0.39, "HSE06-D3(BJ)": -0.43, "rev-vdW-DF2": -0.42, "RPBE": -0.22, "ωB97M-V on a cluster": -0.41}, {"member": "Br", "note": "Its own record lists a doubt.", "r²SCAN+rVV10": -0.23, "HSE06-D3(BJ)": -0.21, "rev-vdW-DF2": -0.22, "RPBE": -0.06}, {"member": "Cl", "note": "Its own record lists a doubt.", "r²SCAN+rVV10": -0.23, "HSE06-D3(BJ)": -0.21, "rev-vdW-DF2": -0.22, "RPBE": -0.06}], "agreement": {"margin": 0.03, "all methods but CCSD(T) on a cluster and RPBE and ωB97M-V on a cluster": {"on_each_member's_sign": {"agree": 6, "disagree": 0}, "on_each_pair's_order": {"agree": 13, "disagree": 0, "too_close_to_tell": 2}}, "all methods": {"on_each_member's_sign": {"agree": 5, "disagree": 0, "too_close_to_tell": 1}, "on_each_pair's_order": {"agree": 13, "disagree": 0, "too_close_to_tell": 2}}, "HSE06-D3(BJ) against r²SCAN+rVV10": {"on_each_member's_sign": {"agree": 6, "disagree": 0}, "on_each_pair's_order": {"agree": 13, "disagree": 0, "too_close_to_tell": 2}, "mean_difference": 0.02, "mean_absolute_difference_as_percent_of_the_mean_size": 5.8, "mean_absolute_difference_in_changes_between_members_as_percent_of_their_mean_size": 6.5}, "rev-vdW-DF2 against r²SCAN+rVV10": {"on_each_member's_sign": {"agree": 6, "disagree": 0}, "on_each_pair's_order": {"agree": 13, "disagree": 0, "too_close_to_tell": 2}, "mean_difference": 0.015, "mean_absolute_difference_as_percent_of_the_mean_size": 4.3, "mean_absolute_difference_in_changes_between_members_as_percent_of_their_mean_size": 3.3}, "RPBE against r²SCAN+rVV10": {"on_each_member's_sign": {"agree": 5, "disagree": 0, "too_close_to_tell": 1}, "on_each_pair's_order": {"agree": 13, "disagree": 0, "too_close_to_tell": 2}, "mean_difference": 0.205, "mean_absolute_difference_as_percent_of_the_mean_size": 59.4, "mean_absolute_difference_in_changes_between_members_as_percent_of_their_mean_size": 33.1}, "CCSD(T) on a cluster against r²SCAN+rVV10": {"on_each_member's_sign": {"agree": 4, "disagree": 0}, "on_each_pair's_order": {"agree": 5, "disagree": 0, "too_close_to_tell": 1}, "mean_difference": 0.075, "mean_absolute_difference_as_percent_of_the_mean_size": 18.6, "mean_absolute_difference_in_changes_between_members_as_percent_of_their_mean_size": 15.9}, "ωB97M-V on a cluster against r²SCAN+rVV10": {"on_each_member's_sign": {"agree": 4, "disagree": 0}, "on_each_pair's_order": {"agree": 5, "disagree": 0, "too_close_to_tell": 1}, "mean_difference": 0.05, "mean_absolute_difference_as_percent_of_the_mean_size": 12.4, "mean_absolute_difference_in_changes_between_members_as_percent_of_their_mean_size": 12.4}}}, {"quantity": "the reaction energy, in eV", "methods_and_checks": [{"for": ["(CH₃)", "(NH₂)", "(OCH₃)", "(OH)"], "about": "Plane-wave PAW DFT on slabs in VASP 6.6.1, with no zero-point terms. A learned potential proposed the structures, r²SCAN+rVV10 converged them, and any other method is a single point on those. Where 17 saddles from the same search were set against experiments, mostly for small molecules on silicon and metals, r²SCAN+rVV10's energy from the gas was off by 0.38 eV on average (70% of their mean size), and too low in 16. Against seven measured activation energies of eliminations from silanes, halodisilanes and germanes in the gas, r²SCAN+rVV10 with zero-point terms was off by 0.18 eV on average (8%), and missed our mark on the changes between like reactions (0.28 eV off, or about 100% of their mean size). On those molecules ωB97M-V (7%) and CCSD(T) (5%) met our marks. The highest step of one atom's removal didn't predict the measured activation energies of eight whole etches of Si and SiO₂, and missed our mark. Three of those, all by halogens or their atoms, had a stage for which no path to a stable product was found, and the other five were off by 0.8 eV on average (about 80%). These checks, and any counts of repeated searches, are from calculations in our DFT code, another code. The quickest 26 of 28 steps that were searched afresh in both codes had the same sort of outcome, though in one a search found only a part of the path. Their r²SCAN+rVV10 barriers and other energies differed by a mean 0.018 eV (under 2%), and by at most 0.05 eV but for two reaction energies (0.13 and 0.28 eV), whose searches probably found different products. The other 2 weren't compared. RPBE has no dispersion term, so can put a state that dispersion binds, as it does a large adsorbed molecule, far too high. The methods' agreement is therefore also counted without it. A value “on a cluster” is a hybrid's on the slab, corrected to the named method on a cluster that is cut from it, and so isn't independent of that hybrid's."}, {"for": ["Br", "Cl"], "about": "Plane-wave PAW DFT on slabs in VASP 6.6.1, with no zero-point terms. A learned potential proposed the structures, r²SCAN+rVV10 converged them, and any other method is a single point on those. Where 17 saddles from the same search were set against experiments, mostly for small molecules on silicon and metals, r²SCAN+rVV10's energy from the gas was off by 0.38 eV on average (70% of their mean size), and too low in 16. Against seven measured activation energies of eliminations from silanes, halodisilanes and germanes in the gas, r²SCAN+rVV10 with zero-point terms was off by 0.18 eV on average (8%), and missed our mark on the changes between like reactions (0.28 eV off, or about 100% of their mean size). On those molecules ωB97M-V (7%) and CCSD(T) (5%) met our marks. The highest step of one atom's removal didn't predict the measured activation energies of eight whole etches of Si and SiO₂, and missed our mark. Three of those, all by halogens or their atoms, had a stage for which no path to a stable product was found, and the other five were off by 0.8 eV on average (about 80%). These checks, and any counts of repeated searches, are from calculations in our DFT code, another code. The quickest 26 of 28 steps that were searched afresh in both codes had the same sort of outcome, though in one a search found only a part of the path. Their r²SCAN+rVV10 barriers and other energies differed by a mean 0.018 eV (under 2%), and by at most 0.05 eV but for two reaction energies (0.13 and 0.28 eV), whose searches probably found different products. The other 2 weren't compared. RPBE has no dispersion term, so can put a state that dispersion binds, as it does a large adsorbed molecule, far too high. The methods' agreement is therefore also counted without it."}], "members": [{"member": "(CH₃)", "note": "Its own record lists a doubt. It's to the lowest product found. The path's own is -0.21 eV in r²SCAN+rVV10. ", "r²SCAN+rVV10": -0.31, "HSE06-D3(BJ)": -0.1, "rev-vdW-DF2": -0.21, "RPBE": 0.25}, {"member": "(NH₂)", "note": "It's to the lowest product found. The path's own is -0.42 eV in r²SCAN+rVV10. ", "r²SCAN+rVV10": -0.56, "HSE06-D3(BJ)": -0.34, "rev-vdW-DF2": -0.42, "RPBE": 0.05}, {"member": "(OCH₃)", "note": "It's to the lowest product found. The path's own is -0.58 eV in r²SCAN+rVV10. ", "r²SCAN+rVV10": -0.64, "HSE06-D3(BJ)": -0.42, "rev-vdW-DF2": -0.53, "RPBE": -0.11}, {"member": "(OH)", "note": "It's to the lowest product found. The path's own is -0.56 eV in r²SCAN+rVV10. ", "r²SCAN+rVV10": -0.67, "HSE06-D3(BJ)": -0.46, "rev-vdW-DF2": -0.55, "RPBE": -0.08}, {"member": "Br", "note": "Its own record lists a doubt. It's to the lowest product found. The path's own is -0.17 eV in r²SCAN+rVV10. ", "r²SCAN+rVV10": -0.25, "HSE06-D3(BJ)": -0.04, "rev-vdW-DF2": -0.15, "RPBE": 0.32}, {"member": "Cl", "note": "Its own record lists a doubt. It's to the lowest product found. The path's own is -0.27 eV in r²SCAN+rVV10. ", "r²SCAN+rVV10": -0.34, "HSE06-D3(BJ)": -0.13, "rev-vdW-DF2": -0.24, "RPBE": 0.24}], "agreement": {"margin": 0.03, "all methods but RPBE": {"on_each_member's_sign": {"agree": 6, "disagree": 0}, "on_each_pair's_order": {"agree": 13, "disagree": 0, "too_close_to_tell": 2}}, "all methods": {"on_each_member's_sign": {"agree": 2, "disagree": 4}, "on_each_pair's_order": {"agree": 13, "disagree": 0, "too_close_to_tell": 2}}, "HSE06-D3(BJ) against r²SCAN+rVV10": {"on_each_member's_sign": {"agree": 6, "disagree": 0}, "on_each_pair's_order": {"agree": 13, "disagree": 0, "too_close_to_tell": 2}, "mean_difference": 0.213, "mean_absolute_difference_as_percent_of_the_mean_size": 46.2, "mean_absolute_difference_in_changes_between_members_as_percent_of_their_mean_size": 2.4}, "rev-vdW-DF2 against r²SCAN+rVV10": {"on_each_member's_sign": {"agree": 6, "disagree": 0}, "on_each_pair's_order": {"agree": 13, "disagree": 0, "too_close_to_tell": 2}, "mean_difference": 0.112, "mean_absolute_difference_as_percent_of_the_mean_size": 24.2, "mean_absolute_difference_in_changes_between_members_as_percent_of_their_mean_size": 8.2}, "RPBE against r²SCAN+rVV10": {"on_each_member's_sign": {"agree": 2, "disagree": 4}, "on_each_pair's_order": {"agree": 13, "disagree": 0, "too_close_to_tell": 2}, "mean_difference": 0.573, "mean_absolute_difference_as_percent_of_the_mean_size": 124.2, "mean_absolute_difference_in_changes_between_members_as_percent_of_their_mean_size": 15.1}}}]}